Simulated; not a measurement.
{"title": "On bare wurtzite ZnO(10-10), one Zn atom takes 2 Cl and then 2 NH₃", "sort": "ligand addition", "process": "A model of a step in thermal atomic layer etching. Materials and reagents are varied systematically, so this pair needn't be a known or workable etch.", "surface": "bare wurtzite ZnO(10-10). The reacting atom is one of the top Zn atoms, chosen for its low coordination. It starts with 3 O as neighbours.", "notation": "Each energy is that of its equation's right side less the left, so it's negative where energy is released. What isn't in square brackets is a gas.", "series": [{"series": "On oxides, a metal atom takes 2 Cl and then 2 NH₃", "what_changes": "the surface", "here": "bare wurtzite ZnO(10-10)"}, {"series": "On bare wurtzite ZnO(10-10), one Zn atom takes 2 Cl and then 2 of a neutral base", "what_changes": "the ligand", "here": "NH₃"}, {"series": "On bare wurtzite ZnO(10-10), one Zn atom takes 2 Cl and then one NH₃ after another", "what_changes": "their number", "here": 2}], "method": {"slab": "The slab was cut from the bulk crystal, with 4 bilayers, of which the lowest 2 are held. Its back is bare and relaxed. For this record DFT relaxed all but the 64 held atoms of the slab's 128 (Zn₆₄O₆₄), in a periodic cell of 12.23 by 12.23 Å at 116° (1.34 nm²) that is 30 Å high.", "dft": "Plane-wave PAW DFT in our DFT code, with a cutoff of 570 eV (around which the plane waves fade out), the Γ point alone, Gaussian smearing of 0.02 eV and a dipole correction. Each gas is one molecule in a box, at the same cutoff. Structures were converged on r²SCAN+rVV10's own forces, to 0.03 eV/Å unless a doubt says otherwise, by our optimiser, in which a learned potential only chooses the next point. Each energy is then a single point with a search for lower electronic states, magnetic ones included. The values in HSE06-D3(BJ), rev-vdW-DF2, RPBE and ωB97M-V are such single points on r²SCAN+rVV10's structures, and not those methods' own minima or saddles. RPBE has no dispersion term, so can put a state that dispersion binds, as it does a large adsorbed molecule, far too high.", "search": "Each changed surface was searched with the potential PET-MAD-S 1.6, learned from r²SCAN without spin, with D3(BJ) added, in 480 to 816 relaxations from random starts, short hot dynamics, ligands placed anew, hops of anions and hops of protons. Only forms in which every ligand is whole and bonded to the reacting atom, and no other metal atom has moved by over 1.6 Å, were counted. Those counts include a deeper search, from new starts and with more moves of anions, for the surface with 2 Cl and 1 NH₃ on its Zn atom and 2 H on its O atoms, the surface with 2 Cl and 2 NH₃ on its Zn atom and 2 H on its O atoms and the surface without its Zn atom and with 2 H in its place. Some of its starts had the Cl and OH where other ligands' searches had put them. The vacancy was also searched without the limit on moves, which gained 0.1 eV at most. Molecules' shapes and spins were searched with the learned potential OrbMol-v2. DFT relaxed the lowest one or few of each, and its own lowest is given. A lower form may exist.", "crystal": "The bulk crystal is ZnO in the space group P6_3mc, relaxed in r²SCAN+rVV10, with a 7×7×4 mesh of k-points."}, "known_errors": ["This sort of step hasn't been checked against measurements on surfaces.", "A search with twice the effort and another seed led DFT to a form of one of the changed surfaces over 0.1 eV lower in 11 of 46 repeated cases (by up to 1.33 eV). Those repeats were made without any deeper search. On halides, slabs with 1.5 to 2.1 times the atoms changed 12 cases' energies by 0.076 eV on average (2.1% of their mean size), and by at most 0.22. VASP, on the same structures and where it found the same total moments, changed 26 cases' energies by 0.035 eV on average (1.3% of their mean size), and by at most 0.18. A finer k-mesh changed 24 cases' energies by 0.007 eV on average (0.2% of their mean size), and by at most 0.08.", "With two or more ligands on the atom, one search alone can miss a far lower form. ", "Molecules and crystals passed our check of the changes between like cases, against measured or tabulated enthalpies, which include the vibrations that these energies lack. r²SCAN+rVV10's mean errors, with their shares of the enthalpies' mean size, were 0.17 eV (5%) for 19 sublimations of halides, 0.10 eV (9%) for 13 gaseous dimers and adducts, 0.31 eV (33%) for 9 gas reactions that each exchange two to four F for Cl (half of it from InF₃ alone) and 0.33 eV (35%) for 4 reactions that form gaseous acetylacetonates. In the first two groups its values mostly lie above the enthalpies. On r²SCAN+rVV10's structures the four shares were 4, 8, 50 and 52% in HSE06-D3(BJ); 11, 10, 39 and 46% in rev-vdW-DF2; 43, 42, 41 and 53% in RPBE; 4, 5, 35 and 24% in ωB97M-V.", "Energies are electronic ones, extrapolated to no smearing, with no zero-point, thermal or entropy terms and no spin–orbit coupling. They hold for this slab and coverage, and the slab's size wasn't varied for this case.", "These are differences between minima. No barrier was calculated, nor any decomposition of the ligands, and each gas is the one written molecule, though some would condense or form larger ones."], "values": [{"quantity": "energy to take up the last ligand", "definition": "[the surface with 2 Cl and 1 NH₃ on its Zn atom and 2 H on its O atoms] + NH₃ → [the surface with 2 Cl and 2 NH₃ on its Zn atom and 2 H on its O atoms]", "eV": {"r²SCAN+rVV10": -1.3, "HSE06-D3(BJ)": -1.25, "rev-vdW-DF2": -1.18, "RPBE": -0.72, "ωB97M-V": -1.26}, "agreement": "The 4 methods with dispersion agree on the sign, and span 0.12 eV, or 9% of r²SCAN+rVV10's value. RPBE, without dispersion, has the same sign as r²SCAN+rVV10."}, {"quantity": "energy for the atom to leave with its ligands", "definition": "[the surface with 2 Cl and 2 NH₃ on its Zn atom and 2 H on its O atoms] → [the surface without its Zn atom and with 2 H in its place] + ZnCl₂(NH₃)₂", "eV": {"r²SCAN+rVV10": 3.72, "HSE06-D3(BJ)": 3.79, "rev-vdW-DF2": 3.31, "RPBE": 2.0, "ωB97M-V": 3.68}, "agreement": "The 4 methods with dispersion agree on the sign, and span 0.48 eV, or 13% of r²SCAN+rVV10's value. RPBE, without dispersion, has the same sign as r²SCAN+rVV10."}, {"quantity": "energy of the whole removal from this site", "definition": "[the starting surface] + 2 HCl + 2 NH₃ → [the surface without its Zn atom and with 2 H in its place] + ZnCl₂(NH₃)₂", "eV": {"r²SCAN+rVV10": -2.99, "HSE06-D3(BJ)": -2.93, "rev-vdW-DF2": -2.8, "RPBE": -2.75, "ωB97M-V": -2.99}, "agreement": "The 4 methods with dispersion agree on the sign, and span 0.19 eV, or 6% of r²SCAN+rVV10's value. RPBE, without dispersion, has the same sign as r²SCAN+rVV10."}, {"quantity": "energy of the whole removal from the bulk crystal", "definition": "[one Zn atom's share of the bulk crystal] + 2 HCl + 2 NH₃ → ZnCl₂(NH₃)₂ + H₂O", "eV": {"r²SCAN+rVV10": -1.74, "HSE06-D3(BJ)": -1.78, "rev-vdW-DF2": -1.7, "RPBE": -2.0, "ωB97M-V": -1.74}, "agreement": "The 4 methods with dispersion agree on the sign, and span 0.08 eV, or 5% of r²SCAN+rVV10's value. RPBE, without dispersion, has the same sign as r²SCAN+rVV10."}], "notes": ["In the search for the surface with 2 Cl and 1 NH₃ on its Zn atom and 2 H on its O atoms, the learned potential met a form 0.26 eV below its own lowest, in which a ligand was no longer bonded to the reacting atom, and which DFT didn't calculate. That form was passed over, so the state may be metastable.", "With 2 Cl and 1 NH₃, the Zn atom has moved 6.9 Å from its site, and is already partly removed.", "In the search for the surface with 2 Cl and 2 NH₃ on its Zn atom and 2 H on its O atoms, the learned potential met a form 0.24 eV below its own lowest, in which a ligand was no longer bonded to the reacting atom, and which DFT didn't calculate. That form was passed over, so the state may be metastable.", "With 2 Cl and 2 NH₃, the Zn atom has moved 7.1 Å from its site, and is already partly removed."], "states": {"about": "All of these are r²SCAN+rVV10's, unless a key names another method. An atom's number is its place in the cell, and a bonded neighbour is any atom within about 1.3 times the sum of the covalent radii. A slab's gap and edges are those of the whole thin slab at its k-points, surface states and underside included, so they aren't the material's own. Where a molecule has no bound empty level, its LUMO is a state of its box. The dipole is the whole cell's, and is positive where its positive end is on top. Numbers differ from state to state. Positions are those of the reacting atom, its ligands and their bonded neighbours, or of the atoms around a vacancy, with the vacuum along +z.", "each": [{"state": "the starting surface", "formula": "Zn₆₄O₆₄", "bonded_neighbours_Å": {"Zn115": "O123 1.84, O107 1.91, O110 1.91"}, "bonds_that_tie_it_to_the_surface_Å": {"Zn115": [1.84, 1.91, 1.91]}, "bader_charges_e": {"Zn115": 1.25}, "gap_eV": {"r²SCAN+rVV10": 1.26, "HSE06-D3(BJ)": 2.55}, "band_edges_from_the_vacuum_eV": {"r²SCAN+rVV10": {"highest_filled": -5.91, "lowest_empty": -4.65}, "HSE06-D3(BJ)": {"highest_filled": -6.72, "lowest_empty": -4.17}}, "dipole_e_Å": -0.02, "positions_Å": "O107 -3.77 9.94 14.35; O110 -5.47 7.20 14.35; Zn115 -3.92 8.13 14.97; O123 -2.39 7.18 15.32"}, {"state": "the surface with 2 Cl and 1 NH₃ on its Zn atom and 2 H on its O atoms", "formula": "Zn₆₄NH₅O₆₄Cl₂", "other_starts_relaxed_by_dft_lie_higher_by_eV": [0.2, 0.38, 0.88, 0.91, 1.08], "bonded_neighbours_Å": {"Zn115": "O125 1.93, N133 2.02, Cl130 2.31, Cl131 2.31", "H129": "O123 0.97", "H132": "O128 0.96"}, "bonds_that_tie_it_to_the_surface_Å": {"Zn115": [1.93]}, "ligands'_bonds_to_metal_atoms_Å": ["Cl: Cl130–Zn115 2.31, Cl130–Zn120 2.34", "Cl: Cl131–Zn115 2.31, Cl131–Zn117 2.37", "NH₃: N133–Zn115 2.02"], "rise_from_its_starting_place_Å": 2.16, "bader_charges_e": {"Zn115": 1.22, "Cl130": -0.64, "Cl131": -0.64, "N133": -1.18, "sum over the ligands": -1.16}, "gap_eV": {"r²SCAN+rVV10": 1.3, "HSE06-D3(BJ)": 2.59}, "dipole_e_Å": 0.49}, {"state": "the surface with 2 Cl and 2 NH₃ on its Zn atom and 2 H on its O atoms", "formula": "Zn₆₄N₂H₈O₆₄Cl₂", "other_starts_relaxed_by_dft_lie_higher_by_eV": [0.0, 0.0, 1.48, 1.67, 1.74], "bonded_neighbours_Å": {"Zn115": "O125 1.95, N137 2.02, N133 2.02, Cl130 2.56, Cl131 2.61", "H129": "O123 0.97", "H132": "O128 0.96"}, "bonds_that_tie_it_to_the_surface_Å": {"Zn115": [1.95]}, "ligands'_bonds_to_metal_atoms_Å": ["Cl: Cl130–Zn115 2.56, Cl130–Zn120 2.27", "Cl: Cl131–Zn115 2.61, Cl131–Zn117 2.28", "NH₃: N133–Zn115 2.02", "NH₃: N137–Zn115 2.02"], "rise_from_its_starting_place_Å": 2.29, "bader_charges_e": {"Zn115": 1.24, "Cl130": -0.69, "Cl131": -0.69, "N133": -1.16, "N137": -1.17, "sum over the ligands": -1.13}, "gap_eV": {"r²SCAN+rVV10": 1.3, "HSE06-D3(BJ)": 2.59}, "band_edges_from_the_vacuum_eV": {"r²SCAN+rVV10": {"highest_filled": -4.92, "lowest_empty": -3.62}, "HSE06-D3(BJ)": {"highest_filled": -5.75, "lowest_empty": -3.16}}, "dipole_e_Å": 0.73, "positions_Å": "Zn115 -5.59 1.57 17.26; Zn117 -7.50 2.75 15.29; Zn120 -3.10 0.02 15.26; O123 -9.30 -3.72 15.27; O125 -5.80 1.70 15.32; O128 -1.40 -1.03 15.26; H129 -10.12 -3.21 15.17; Cl130 -3.42 0.23 17.50; Cl131 -7.80 2.94 17.54; H132 -1.17 -1.18 16.18; N133 -6.61 -0.05 17.91; H134 -6.97 -0.53 17.05; H135 -7.41 0.21 18.48; H136 -6.03 -0.71 18.42; N137 -4.60 3.20 17.91; H138 -5.18 3.80 18.47; H139 -4.33 3.73 17.05; H140 -3.75 2.98 18.43"}, {"state": "NH₃", "formula": "NH₃", "bader_charges_e": {"N1": -1.05}}, {"state": "the surface without its Zn atom and with 2 H in its place", "formula": "Zn₆₃H₂O₆₄", "other_starts_relaxed_by_dft_lie_higher_by_eV": [0.09, 0.2], "bonded_neighbours_Å": {"H128": "O122 0.96", "H129": "O110 0.98", "O107": "Zn115 1.88, Zn104 1.93, Zn83 1.93", "O110": "H129 0.98, Zn117 1.96, Zn103 2.04, Zn86 2.06", "O122": "H128 0.96, Zn102 1.93, Zn99 1.94"}, "gap_eV": {"r²SCAN+rVV10": 1.29, "HSE06-D3(BJ)": 2.58}, "dipole_e_Å": 0.09, "positions_Å": "O107 -3.80 9.80 14.37; O110 -5.43 7.28 14.33; O122 -2.07 6.98 15.39; H128 -2.56 7.30 16.15; H129 -4.73 7.89 14.66"}, {"state": "ZnCl₂(NH₃)₂", "formula": "ZnN₂H₆Cl₂", "bonded_neighbours_Å": {"Zn1": "N8 2.11, N4 2.11, Cl2 2.18, Cl3 2.18"}, "bader_charges_e": {"Zn1": 1.17, "Cl2": -0.7, "Cl3": -0.7, "N4": -1.1, "N8": -1.1}, "homo_lumo_gap_eV": {"r²SCAN+rVV10": 5.32, "HSE06-D3(BJ)": 5.68}, "positions_Å": "Zn1 8.27 8.95 8.66; Cl2 6.50 9.60 7.56; Cl3 9.25 9.56 10.51; N4 9.80 9.20 7.23; H5 10.28 8.39 6.85; H6 10.50 9.78 7.68; H7 9.40 9.71 6.46; N8 7.87 6.91 9.01; H9 8.34 6.20 8.46; H10 6.87 6.79 8.86; H11 8.07 6.74 9.99"}, {"state": "HCl", "formula": "HCl", "bonded_neighbours_Å": {"H1": "Cl2 1.28"}, "bader_charges_e": {"H1": 0.29, "Cl2": -0.29}}, {"state": "H₂O", "formula": "H₂O", "bonded_neighbours_Å": {"H1": "O2 0.96"}, "bader_charges_e": {"H1": 0.57, "O2": -1.14}}]}, "run_times": ["r²SCAN+rVV10 relaxation in our DFT code, with the learned potential PET-MAD choosing the steps, 21 runs (128 to 140 atoms): 30 to 171 s each on 16 vCPUs (AMD EPYC, Intel Xeon).", "r²SCAN+rVV10 single point in our DFT code, with a search for lower electronic states, 21 runs (128 to 140 atoms): 63 to 192 s each on 16 vCPUs (AMD EPYC, AMD EPYC 9755, Intel Xeon).", "search for low forms with the learned potential PET-MAD and D3(BJ), 18 runs (129 to 156 atoms): 736 to 4,047 s each on 16 vCPUs (AMD EPYC, Intel Xeon).", "search for low forms with the learned potential PET-MAD and D3(BJ), 3 runs (128 to 129 atoms): 1,437 to 2,413 s each on 32 vCPUs (AMD EPYC).", "rev-vdW-DF2 single point in our DFT code, with a search for lower electronic states, 5 runs (128 to 140 atoms): 40 to 83 s each on 16 vCPUs (AMD EPYC).", "RPBE single point in our DFT code, with a search for lower electronic states, 5 runs (128 to 140 atoms): 31 to 80 s each on 16 vCPUs (AMD EPYC, Intel Xeon).", "HSE06-D3(BJ) single point in our DFT code, with a search for lower electronic states, 2 runs (128 to 129 atoms): 13 to 17 s each on one H200.", "ωB97M-V single point in our DFT code, with a search for lower electronic states (128 atoms): 30 s on one H100.", "HSE06-D3(BJ) single point in our DFT code, with a search for lower electronic states, 2 runs (136 to 140 atoms): 424 to 1,141 s each on 16 vCPUs (AMD EPYC, Intel Xeon).", "ωB97M-V single point in our DFT code, with a search for lower electronic states, 2 runs (136 to 140 atoms): 912 to 1,414 s each on 16 vCPUs (AMD EPYC, Intel Xeon).", "search for a molecule's low forms with the learned potential OrbMol-v2, 4 runs (2 to 11 atoms): 8 to 27 s each on 8 vCPUs (AMD EPYC).", "r²SCAN+rVV10 relaxation of a molecule in our DFT code, with the learned potential OrbMol-v2 choosing the steps, 4 runs (2 to 11 atoms): 13 to 43 s each on 16 vCPUs (AMD EPYC).", "r²SCAN+rVV10 single point of a molecule in our DFT code, with a search for lower electronic states, 4 runs (2 to 11 atoms): 32 to 84 s each on 8 vCPUs (AMD EPYC).", "rev-vdW-DF2 single point of a molecule in our DFT code, with a search for lower electronic states, 4 runs (2 to 11 atoms): 18 to 61 s each on 8 vCPUs (AMD EPYC, Intel Xeon).", "RPBE single point of a molecule in our DFT code, with a search for lower electronic states, 4 runs (2 to 11 atoms): 9 to 32 s each on 8 vCPUs (AMD EPYC, Intel Xeon).", "HSE06-D3(BJ) single point of a molecule in our DFT code, with a search for lower electronic states, 3 runs (2 to 4 atoms): 17 to 23 s each on 8 vCPUs (AMD EPYC).", "ωB97M-V single point of a molecule in our DFT code, with a search for lower electronic states, 3 runs (2 to 4 atoms): 60 to 68 s each on 8 vCPUs (AMD EPYC).", "HSE06-D3(BJ) single point in our DFT code, with a search for lower electronic states (129 atoms): 26 s on one H100.", "ωB97M-V single point in our DFT code, with a search for lower electronic states, 2 runs (129 atoms): 30 to 35 s each on one H200.", "HSE06-D3(BJ) single point of a molecule in our DFT code, with a search for lower electronic states (11 atoms): 16 s on one H200.", "ωB97M-V single point of a molecule in our DFT code, with a search for lower electronic states (11 atoms): 15 s on one H200.", "r²SCAN+rVV10 single point of the bulk crystal in our DFT code, with a search for lower electronic states (4 atoms): 4 s on 16 vCPUs (AMD EPYC).", "rev-vdW-DF2 single point of the bulk crystal in our DFT code, with a search for lower electronic states (4 atoms): 4 s on 16 vCPUs (AMD EPYC).", "RPBE single point of the bulk crystal in our DFT code, with a search for lower electronic states (4 atoms): 4 s on 16 vCPUs (AMD EPYC).", "HSE06-D3(BJ) single point of the bulk crystal in our DFT code, with a search for lower electronic states (4 atoms): 14 s on one H200.", "ωB97M-V single point of the bulk crystal in our DFT code, with a search for lower electronic states (4 atoms): 14 s on one H100."]}